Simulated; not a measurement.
{"formula": "MnNi2Pt", "space_group": "I-4m2", "property": "altermagnetism and spin splitting", "method": {"name": "r²SCAN", "program": "dft", "known_error": "Its classing of a given order agreed with a second analysis for all 137 antiferromagnets in our tests, so it is as sure as the calculated order and structure."}, "notes": ["The values leave out spin–orbit coupling.", "The remaining notes are on the crystal's structure and ground state.", "r²SCAN can give a metal moments that are too large, or that the real one lacks, and can choose the wrong order."], "values": {"is_altermagnet": false, "largest_spin_moment_within_a_sphere_μB": 3.72}, "structure": {"cell": {"a": 3.678, "c": 7.413}, "sites": [["Mn", "2a", 0, 0, 0], ["Ni", "2b", 0, 0, 0.5], ["Ni", "2c", 0, 0.5, 0.25], ["Pt", "2d", 0, 0.5, 0.75]], "relaxed_in": "r²SCAN", "starting_structure": "a calculated one from the Alexandria database"}, "ground_state": {"method": "r²SCAN", "program": "dft", "energy_above_hull_meV_per_atom": 84, "magnetic_order": "antiferromagnetic"}, "notes_on_the_results": {"notes": ["In the calculated order, spins are parallel out to 3.68 Å, and opposed in all of the Mn–Ni1 pairs at 3.71 Å and in all of the Mn–Mn pairs at 4.53 Å. An element's sites are numbered as they come in the structure. The real crystal's pattern can be another.", "It isn't an altermagnet, since a translation takes one spin's atoms to the other's, which makes the two spins' bands the same at every k-point. None of the orders that were searched is one.", "The remaining notes are on the crystal's structure and ground state.", "Another structure of this formula, one from OQMD in space group P4/mmm, lies 62 meV per atom below the crystal."]}}